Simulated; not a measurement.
{"formula": "BiCdCl", "space_group": "Cm", "property": "spin–orbit splittings at the band edges", "method": {"name": "r²SCAN with spin–orbit coupling", "program": "dft", "known_error": "In our tests on 11 semiconductors with no atom heavier than tellurium, r²SCAN's split-off energies were typically 5% under the measured ones (in Carrier and Wei, arXiv:cond-mat/0403409), while its gaps are usually too narrow, and its spin splittings have had only one test against measurement (Sakano et al., arXiv:1205.3005)."}, "notes": ["The bands, and so the gap, were made self-consistent with spin–orbit coupling, with no atom moved.", "Coordinates of k are in the reciprocal axes of the conventional cell.", "The remaining notes are on the crystal's structure and ground state.", "The ground state's two gaps alone don't show whether spin–orbit coupling has inverted the bands.", "Without spin–orbit coupling, the gap in r²SCAN+rVV10 of a compound of Pb, Bi or Po can be far wider than the real one, as it is in PbTe and Bi₂Te₃.", "With spin–orbit coupling a gap in r²SCAN+rVV10 is usually too narrow, unless the bands are inverted, so it needn't be nearer the real one than the gap without."], "caution": "Some of these results are doubtful; see the notes after them.", "structure": {"cell": {"a": 13.331, "b": 4.282, "c": 7.495, "beta": 121.96}, "sites": [["Bi", "2a", 0, 0, 0], ["Bi", "2a", 0.3236, 0, 0.7577], ["Cd", "2a", 0.0995, 0, 0.7464], ["Cd", "2a", 0.3213, 0, 0.3824], ["Cl", "2a", 0.5412, 0, 0.4742], ["Cl", "2a", 0.7702, 0, 0.1564]], "relaxed_in": "r²SCAN+rVV10", "starting_structure": "a calculated one from the Alexandria database"}, "values": {"r²SCAN_gap_without_the_coupling_eV": 0.64, "r²SCAN_gap_with_the_coupling_eV": 0.18, "valence_top_at": "near k = (0.94, 0.02, −0.4)", "conduction_bottom_at": "near k = (0.54, 0, 0.1)", "valence_spin_splitting_meV": 48, "valence_spin_splitting_coefficient_α_eV_Å": 0.88, "conduction_spin_splitting_meV": 360}, "ground_state": {"method": "r²SCAN+rVV10", "program": "dft", "energy_above_hull_meV_per_atom": 88, "magnetic_order": "none"}, "notes_on_the_results": {"notes": ["In so narrow a gap the coupling may have inverted the bands, which this calculation doesn't check.", "Without the coupling, neither edge is a threefold level that lies clear of the other bands, so no split-off energy is given.", "Spins at the valence edge: the band's two branches lie 48 meV apart. The edge lies 0.095 Å⁻¹ from the zone-boundary point k = (1, 0, −0.5), where time reversal makes them meet, and 15 meV higher than the band there. Near that point they part by 2αk, with a linear coefficient α of 0.88 eV Å along [0 1 0], 0.25 roughly along [3 0 2], and next to nothing at right angles to both. The edge's offset is partly in a direction with less splitting, and parts the levels only as 0.031 Å⁻¹ would at the largest α. The spins keep mostly to one axis, roughly along [1 0 3]. Their component along it makes up 98% of their squared length, with each direction of k weighted by its splitting squared. But the spin–orbit field that splits the branches keeps less to one axis than the spins do, since they follow it more fully along some axes than along others. The field's share, which is the largest α² over the sum of α² along α's three principal axes, is 92%, and counts as the overall share. Rashba's pattern makes up 54% of the spins' squared length, with the same weights.", "Spins at the conduction edge: the band's two branches lie 365 meV apart, with their spins along [0 1 0]. The edge is a valley away from the k-points at which time reversal makes them meet, so it has no linear coefficient."]}, "run_times": {"this_property": ["r²SCAN single point, 2 runs (6 atoms): 7 s (48 k-points) and 18 s (225 k-points) on 4 vCPUs (Intel Xeon).", "r²SCAN single point with band energies (6 atoms, 135 k-points, bands at 182 k-points): 20 s on 16 vCPUs (Intel Xeon).", "r²SCAN single point with band energies, 3 runs (6 atoms, 135 k-points): from 15 s (bands at 10 k-points) to 21 s (bands at 62 k-points) on 4 vCPUs (Intel Xeon), summing to 55 s.", "r²SCAN+SOC single point with band energies (6 atoms, 80 k-points, with a search for the band edges over many further k-points): 42 s on 16 vCPUs (Intel Xeon).", "Together these used 22 vCPU-minutes."]}}